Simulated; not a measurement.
{"formula": "AlPO4", "space_group": "P3_121", "property": "point defect", "of": {"defect": "interstitial O"}, "method": {"name": "DD-RSH-CAM supercell at one k-point, with the atoms held where r²SCAN left them after a search in PBEsol, and corrected for its size", "program": "VASP 6.6.1, with our DFT code for the band gap and the permittivities, and pydefect 0.10.1 for the correction"}, "notes": ["Each charge's spin was chosen at a k-point that splits degenerate levels, and in PBEsol unless another came close there, so a higher one may be the true one. Only its likeliest places were calculated, so a lower one may have been missed. Only the nearest neighbours are listed, so longer bonds may be left out.", "The remaining notes are on the crystal's structure and ground state.", "The gap in r²SCAN is typically 20 to 30% too narrow, by our tests."], "caution": "Some of these results are doubtful; see the notes after them.", "structure": {"cell": {"a": 4.952, "c": 10.972}, "sites": [["Al", "3a", 0.4658, 0, "1/3"], ["P", "3b", 0.4659, 0, "5/6"], ["O", "6c", 0.1229, 0.7069, 0.2694], ["O", "6c", 0.1557, 0.7413, 0.7833]], "relaxed_in": "r²SCAN", "starting_structure": "a measured one from the Crystallography Open Database"}, "values": {"host_band_gap_eV": 10.93, "stable_charges": [1, 0, -1, -2], "transition_levels": [{"charges": "+1/0", "above_valence_band_eV": 3.53, "below_conduction_band_eV": 7.39}, {"charges": "0/-1", "above_valence_band_eV": 6.3, "below_conduction_band_eV": 4.63}, {"charges": "-1/-2", "above_valence_band_eV": 6.5, "below_conduction_band_eV": 4.43}]}, "ground_state": {"method": "r²SCAN", "program": "our DFT code", "energy_above_hull_meV_per_atom": 0, "magnetic_order": "none"}, "notes_on_the_results": {"notes": ["Charges from +2 to −2 were calculated, in a supercell of 72 atoms whose images lie 9.9 Å apart. There, at one mean-value k-point, away from Γ, VASP relaxed 16 defect structures with PBEsol, and then, with r²SCAN, the best at each charge that the defect held. A relaxation stops, often at its first step in the second functional, once it is predicted to gain under 4 meV more in the first or 8 meV in the second, and that gain is counted. One that runs out of steps may have up to 50 meV left. The size correction (after Kumagai and Oba) uses a static permittivity of 4.5.", "VASP then ran DD-RSH-CAM on five of the defect's structures and on the perfect cell, with the atoms held. Those are the states that were stable in r²SCAN or might become so, and the hybrid hasn't tested any other charge. The valence-band top is the perfect cell's highest level, moved by r²SCAN's step from its k-point to the true top, and the gap of 10.9 eV is DD-RSH-CAM's by our DFT code. DD-RSH-CAM's share of exact exchange falls from 100% at short range to 43% at long range, which is the inverse of the crystal's electronic permittivity, and is half way between at 0.3 Å.", "As the Fermi level rises through the gap, the defect's charge goes from +1 to 0, then −1, then −2. (+1/0) lies 3.53 eV above the valence-band top and 7.39 eV below the conduction-band bottom. (0/−1) lies 6.30 eV above the valence-band top and 4.63 eV below the conduction-band bottom. (−1/−2) lies 6.50 eV above the valence-band top and 4.43 eV below the conduction-band bottom.", "Counting from the valence-band top, the study from r²SCAN's energies, in HSE06's gap of 7.7 eV, has (+1/0) at 1.32 eV; (0/−1) at 3.94 eV; (−1/−2) at 4.26 eV. That puts (+1/0) 6.39 eV, (0/−1) 3.77 eV and (−1/−2) 3.45 eV below HSE06's conduction-band bottom.", "At a charge of −2, it has 1 P at 1.67 Å and 2 Al at 1.93 Å, and one O atom has moved 1.1 Å away from it. At a charge of −1, with one unpaired electron and 93% of the atoms' spin on two O, it has 1 P at 1.63 Å and 1 Al at 1.94 Å, and one O atom has moved 1.0 Å away from it. At a charge of 0, it has 1 O at 1.52 Å and 1 Al at 1.78 Å. At a charge of +1, with one unpaired electron and 70% of the atoms' spin on one O, it has 1 O at 1.34 Å, and 2 O atoms have moved 0.6 to 0.7 Å away from it.", "At a charge of +1, DD-RSH-CAM leaves a force of 2.9 eV/Å, net of any in the perfect cell, on an atom, so that state might gain up to some tenths of an eV by relaxing.", "The charge −1 is stable by only 0.10 eV, which is within this method's error, so it may not be stable at all. In our tests on nine oxides of Zn, Cd or main-group metals, DD-RSH-CAM's gap was always wider than the measured one, by 0.7 eV on average. So this gap may be too wide, and levels may lie nearer one edge or both than is given."], "on_the_method": {"known_error": "This sort of defect wasn't checked systematically, but donors' levels deeper than 0.1 eV were 0.4 eV from measured ones on average, and anion vacancies' 0.2 eV."}}, "run_times": {"this_property": ["Our DFT code, r²SCAN DFPT permittivity and Born charges with their ground state (18 atoms, 75 k-points, further k-points of its own for the field's response): 10 s on 16 vCPUs (AMD EPYC).", "Our DFT code, RPA@r²SCAN dielectric matrix at one q-point with its ground state (18 atoms, 4 k-points, 972 empty bands, 150 eV screening cutoff): 15 s on 16 vCPUs (AMD EPYC).", "Our DFT code, DD-RSH-CAM single point (18 atoms, 36 k-points): 34 s on 16 vCPUs (AMD EPYC).", "Our DFT code, DD-RSH-CAM's screened stand-in single point with band energies (18 atoms, 36 k-points, bands at 1 k-point): 49 s on 16 vCPUs (AMD EPYC).", "Our DFT code, r²SCAN single point (18 atoms, 75 k-points): 11 s on 4 vCPUs (AMD EPYC).", "Our DFT code, HSE06 single point with band energies (18 atoms, 36 k-points, bands at 1 k-point): 36 s on 16 vCPUs (AMD EPYC).", "Our DFT code, r²SCAN single point with band energies (18 atoms, 108 k-points, bands at 4 k-points): 8 s on 4 vCPUs (AMD EPYC).", "Our DFT code, r²SCAN DFPT Γ-point phonons, permittivity and Born charges with their ground state (18 atoms, 75 k-points, further k-points of its own for the field's response): 34 s on 16 vCPUs (AMD EPYC).", "pydefect, finite-size charge corrections, 19 runs: 2 to 3 s each on 4 vCPUs (AMD EPYC), summing to 41 s.", "Its runs, timed or not, include those on the perfect crystal, and the semilocal search for the defect's structures."]}}